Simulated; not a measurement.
{"property": "formation energy and charge levels of a defect in a 2D semiconductor or insulator", "host": "monolayer SnS₂ (1T)", "formula": "SnS2", "defect": "Pb on a site of Sn beside a vacancy on a site of S", "symbol": "Pb_Sn–v_S", "series": ["Atoms on a site of Sn, beside a vacancy on a site of S, in monolayer SnS₂, with what is put in changing", "Monolayers with Pb on the site of a cation beside a vacancy on the site of an anion, with the host changing"], "method": "Plane-wave PAW DFT in our DFT code, on a free-standing monolayer that repeats only in its plane, with no symmetry and no vibrations. r²SCAN+rVV10 made 69 rough relaxations in a cell of 36 sites at one k-point, from different sites, remade bonds, random moves and net spins, and from the lowest neutral shapes among 120 relaxations in a learned potential. The search had no starts from the learned potential PET-MAD. In 3,051 other cases its starts gave a neutral form over 0.1 eV (4% of a typical gap) below the other first starts' in 1.0%, and such a form of another defect in 2.4%. That test covered only neutral states. r²SCAN+rVV10 relaxed the lowest few at each charge in the main cell of 108 sites at Γ, and HSE06, which has no dispersion here, relaxed the lowest few of those, and each charge's shape at the next. r²SCAN+rVV10 also tried HSE06's lowest. rev-vdW-DF2 relaxed only r²SCAN+rVV10's lowest, or failing that HSE06's. Each of these three functionals has its own lattice, which is held. Forces were brought under 0.025 eV/Å. The charges from −2 to +2 were tried. The screened hybrid is a single point on HSE06's structure. It is r²SCAN with a share of exact exchange that follows the sheet's calculated screening, from 13% at short range to 100% at long range. Spin–orbit coupling is only in the values that name it, which are single points with any moment along the normal. Each listed charge's lowest state in the main cell was tested by our DFT code's search for lower electronic states. A charged cell is corrected to a lone defect by our own form of the dielectric-slab correction (after Komsa and others, Phys. Rev. X 4, 031044), with r²SCAN+rVV10's static polarisabilities and the far atoms' potentials.", "lab_check_and_known_error": "This kind missed its lab check for levels, sites and ionisation energies, and passed it for the type of doping. The levels were measured by tunnelling in Mo and W dichalcogenides on substrates, while these sheets are free, and are themselves uncertain by 0.1 to 0.35 eV. With spin–orbit shifts added, HSE06's one-electron levels missed 21 measured depths by 0.30 eV on average (14% of the gap, against a mark of 10%), mostly by being shallower, and ordered 87% of clearly different pairs rightly. Its charge transition levels missed 12 by 0.29 eV (15%), the screened hybrid's by 0.27 (14%), and both ordered only 55% rightly. HSE06 had the measured type of doping in 24 of 26 cases, and the site, shape or spin in 10 of 14, some of them measured on thicker crystals, and two hosts' ionisation energies missed by 3% on average. Before doubtful measurements were set aside those were 25 of 29, 10 of 15 and, for three hosts, 6%. No formation energy was checked against a measurement. In r²SCAN+rVV10, and mostly in Mo and W dichalcogenides, a cell about twice as large moved formation energies and levels by 0.02 eV on average (under 1% of the mean energy or gap), though a shallow carrier's can move by 0.2. In that functional VASP repeated 49 formation energies to 0.02 eV on average (0.7% of their mean size), and 99 levels to under 0.01 eV (0.3% of the gap). In 59 cases from across this kind, a search with three times the starts found an HSE06 state that was over 0.1 eV lower (4% of a typical gap) at 10 of 195 charges, by up to 0.85 eV, though at none in a Mo or W dichalcogenide.", "definitions": "A defect counts as named while its guests stay near their sites and no other atom leaves its own by most of a bond. Other defects of the same atoms, such as swaps, weren't searched in full. Charge transition levels are thermodynamic, between the lowest shapes and spins found at each charge, and include the weakly screened energy of charging a sheet in vacuum. Of the band gaps, only the screened hybrid's and G₀W₀'s have that energy too, so a level just beyond another method's edge (a negative depth) can be inside a free sheet's gap. The screened hybrid's depths can be a few tenths of an eV too large, as its gap is mostly wider than G₀W₀'s and lacks spin–orbit coupling. A substrate or a dielectric would narrow the gap, and make donors and acceptors shallower. A carrier spreads over the cell if its mean weight on the outer half of the atoms is over 60% of that on all. A charge that is only such a carrier isn't counted, and a method that doesn't hold a charge has no value for its levels. A defect that is positive at mid-gap acts as a donor, and one that is negative as an acceptor, while a neutral one may still be a deep trap. There two charges are given where a level lies within 0.1 eV, and a neutral defect's spread carrier counts as given up. The screening length is 2π times the in-plane polarisability. One-electron levels are Kohn–Sham eigenvalues above that method's valence band, aligned by the far atoms with no charge correction. They're among the ten bands on either side of the last filled one, less those that spread over the cell. Without spin or spin–orbit coupling each holds two electrons. HSE06's solid reservoirs have r²SCAN+rVV10's cells, which are scaled to its own minimum unless they hold layers, chains or molecules. In a limit that is rich in one of the host's elements, the monolayer sets the other's, and no further compound is considered. A method in which the monolayer is unstable against its elements has no such limits. Heights count from the bent sheet, and nearest atoms are in Å from the defect's middle, with z along the normal. Moments are Hirshfeld's. A small v is a vacancy.", "notes": ["In the screened hybrid the charge -2 is stable over less than 0.15 eV, which is within the method's error."], "host_values": {"lattice_constants_Å": {"HSE06": [3.66], "r²SCAN+rVV10": [3.655], "rev-vdW-DF2": [3.683]}, "bonds_in_HSE06_Å": {"Sn–S": [2.56]}, "band_gap_eV": {"HSE06": 2.52, "screened hybrid": 3.58, "r²SCAN+rVV10": 1.95, "rev-vdW-DF2": 1.48, "r²SCAN+rVV10 with spin–orbit coupling": 1.96, "G₀W₀ from r²SCAN, on HSE06's structure": 3.38}, "valence_band_from_the_vacuum_eV": {"HSE06": -7.44, "screened hybrid": -8.03, "r²SCAN+rVV10": -7.11, "rev-vdW-DF2": -6.95, "r²SCAN+rVV10 with spin–orbit coupling": -7.11}, "static_screening_length_in_r²SCAN+rVV10_Å": 46.2, "carriers_trapped_by_the_perfect_sheet": {"about": "In the same cells and methods, the sheet with no defect was searched for a pair of holes or of electrons that traps itself, from joined atoms and broken bonds, and in HSE06 for a single carrier, from a few distortions. A positive depth means that they are lower trapped than in the band, and a negative one that the state is metastable. No barrier to trapping was calculated, and none of this was checked against a measurement.", "states": [{"carriers": "two holes", "structure_in_HSE06": "Of the host's atoms, these have drawn together: S–S from 3.66 to 2.11 Å. Of the host's atoms, these have drawn apart: S–Sn from 2.56 to 3.73 Å and S–Sn from 2.56 to 3.74 Å. The sheet bends by 0.2 Å across the cell.", "transition": "(+2/0)", "above_the_valence_band_eV": {"HSE06": 0.08, "screened hybrid": 0.51, "r²SCAN+rVV10": -0.37}}]}, "formation_energy_eV_per_formula_unit": {"HSE06": -1.36, "r²SCAN+rVV10": -1.38, "rev-vdW-DF2": -1.11}}, "formation_energy_when_neutral_eV": {"from fcc Pb, α-Sn and α-S": {"HSE06": 1.76, "r²SCAN+rVV10": 1.99, "rev-vdW-DF2": 1.63}, "on the two limits": "They are lower bounds, since a guest's own compounds with the host's elements may form first, which can raise them by several eV.", "Sn-rich, with Pb from fcc Pb": {"HSE06": 1.08, "r²SCAN+rVV10": 1.3, "rev-vdW-DF2": 1.07}, "S-rich, with Pb from fcc Pb": {"HSE06": 0.4, "r²SCAN+rVV10": 0.61, "rev-vdW-DF2": 0.52}}, "energy_to_part_it_into_its_two_neutral_defects_eV": {"HSE06": 1.6, "r²SCAN+rVV10": 1.52, "rev-vdW-DF2": 1.3}, "charge_with_the_Fermi_level_at_mid_gap": {"HSE06": "0", "screened hybrid": "0", "r²SCAN+rVV10": "0", "rev-vdW-DF2": "0"}, "charges_stable_within_the_gap": {"HSE06": [2, 1, 0], "screened hybrid": [2, 1, 0, -1, -2]}, "charge_transition_levels": [{"transition": "(+2/+1)", "from_the_vacuum_eV": {"HSE06": -7.14, "screened hybrid": -7.26, "r²SCAN+rVV10": -7.23, "rev-vdW-DF2": -7.27, "r²SCAN+rVV10 with spin–orbit coupling": -7.19}, "above_the_valence_band_eV": {"HSE06": 0.3, "screened hybrid": 0.76, "r²SCAN+rVV10": -0.12, "rev-vdW-DF2": -0.33, "r²SCAN+rVV10 with spin–orbit coupling": -0.08}, "below_the_conduction_band_eV": {"HSE06": 2.22, "screened hybrid": 2.82, "r²SCAN+rVV10": 2.07, "rev-vdW-DF2": 1.81, "r²SCAN+rVV10 with spin–orbit coupling": 2.04}}, {"transition": "(+1/0)", "from_the_vacuum_eV": {"HSE06": -6.8, "screened hybrid": -6.86, "r²SCAN+rVV10": -6.75, "rev-vdW-DF2": -6.79, "r²SCAN+rVV10 with spin–orbit coupling": -6.74}, "above_the_valence_band_eV": {"HSE06": 0.64, "screened hybrid": 1.16, "r²SCAN+rVV10": 0.36, "rev-vdW-DF2": 0.15, "r²SCAN+rVV10 with spin–orbit coupling": 0.37}, "below_the_conduction_band_eV": {"HSE06": 1.89, "screened hybrid": 2.42, "r²SCAN+rVV10": 1.59, "rev-vdW-DF2": 1.33, "r²SCAN+rVV10 with spin–orbit coupling": 1.58}}, {"transition": "(0/-1)", "from_the_vacuum_eV": {"HSE06": -4.81, "screened hybrid": -4.9, "r²SCAN+rVV10": -4.91, "r²SCAN+rVV10 with spin–orbit coupling": -4.9}, "above_the_valence_band_eV": {"HSE06": 2.63, "screened hybrid": 3.13, "r²SCAN+rVV10": 2.2, "r²SCAN+rVV10 with spin–orbit coupling": 2.21}, "below_the_conduction_band_eV": {"HSE06": -0.11, "screened hybrid": 0.46, "r²SCAN+rVV10": -0.25, "r²SCAN+rVV10 with spin–orbit coupling": -0.25}}, {"transition": "(-1/-2)", "from_the_vacuum_eV": {"HSE06": -4.47, "screened hybrid": -4.48, "r²SCAN+rVV10": -4.45, "r²SCAN+rVV10 with spin–orbit coupling": -4.45}, "above_the_valence_band_eV": {"HSE06": 2.97, "screened hybrid": 3.54, "r²SCAN+rVV10": 2.66, "r²SCAN+rVV10 with spin–orbit coupling": 2.66}, "below_the_conduction_band_eV": {"HSE06": -0.44, "screened hybrid": 0.04, "r²SCAN+rVV10": -0.71, "r²SCAN+rVV10 with spin–orbit coupling": -0.71}}], "agreement_of_the_methods": "HSE06, r²SCAN+rVV10 and rev-vdW-DF2 agree on the sign of the formation energy from the elements, and span 0.36 eV, or 18% of the largest. HSE06, screened hybrid, r²SCAN+rVV10 and rev-vdW-DF2 agree on its charge at mid-gap. From the vacuum, the 4 functionals' (+2/+1) levels span 0.13 eV, or 5% of HSE06's gap. From the vacuum, the 4 functionals' (+1/0) levels span 0.11 eV, or 4% of HSE06's gap. From the vacuum, the 3 functionals' (0/-1) levels span 0.10 eV, or 4% of HSE06's gap. From the vacuum, the 3 functionals' (-1/-2) levels span 0.03 eV, or 1% of HSE06's gap.", "states": [{"charge": 2, "method": "HSE06", "net_spin_μB": 0, "structure": "One Pb lies 0.24 Å along the normal and 0.22 Å sideways from a site of Sn, with 5 S at 2.49 and 2.60 (×4) Å. A site of S is empty, and around it Sn–Sn is 4.14 Å, against 3.66 Å in the perfect sheet. The two sites are 2.57 Å apart.", "Bader_charges_e": ["Pb +1.30"], "one_electron_levels_in_the_gap_eV": {"HSE06": ["1.83: empty, 71% on S, 21% on Pb, 9% on Sn"], "r²SCAN+rVV10 with spin–orbit coupling": ["1.19 (×2): empty", "1.80 (×2): empty"]}, "charge_correction_eV": 2.4, "nearest_atoms": ["Pb 0.00 -1.17 -0.34", "S 1.81 -1.97 1.34", "S -1.81 -1.97 1.34", "S 0.00 -3.28 -1.67", "S -1.86 0.17 -1.56", "S 1.86 0.17 -1.57", "Sn -2.07 2.36 -0.33", "Sn 2.07 2.35 -0.33", "Sn 1.87 -4.19 -0.07", "Sn -1.87 -4.19 -0.07", "S 0.00 3.20 -1.49", "S -1.83 4.24 1.32", "S 1.83 4.24 1.32", "S 3.58 1.20 1.32", "S -3.58 1.20 1.32", "Sn 3.71 -0.96 -0.06", "Sn -3.71 -0.96 -0.06"]}, {"charge": 1, "method": "HSE06", "net_spin_μB": 1, "structure": "One Pb lies 0.27 Å along the normal from a site of Sn, with 5 S at 2.61, 2.69 (×2) and 2.79 (×2) Å. A site of S is empty, and around it Sn–Sn is 4.19 Å, against 3.66 Å in the perfect sheet. The two sites are 2.57 Å apart. The sheet bends by 0.2 Å across the cell.", "largest_moments_μB": ["Pb 0.20", "S 0.19", "S 0.19", "S 0.16", "S 0.16"], "Bader_charges_e": ["Pb +1.10"], "one_electron_levels_in_the_gap_eV": {"HSE06": ["0.56: up, filled, 74% on S, 21% on Pb, 5% on Sn", "0.09: down, filled, 92% on S, 6% on Sn", "1.50: down, empty, 72% on S, 21% on Pb, 6% on Sn"], "r²SCAN+rVV10 with spin–orbit coupling": ["0.47: filled", "0.97: empty"]}, "charge_correction_eV": 0.62, "nearest_atoms": ["Pb 0.00 -1.07 0.27", "S 0.00 -3.16 -1.29", "S 1.89 0.02 -1.47", "S -1.89 0.02 -1.47", "S 2.05 -2.16 1.62", "S -2.06 -2.16 1.62", "Sn 2.09 2.21 -0.39", "Sn -2.09 2.21 -0.39", "S -1.82 4.11 1.25", "S 1.82 4.11 1.25", "S 0.00 3.08 -1.56", "S 3.63 1.15 1.34", "S -3.63 1.15 1.34", "Sn 1.85 -4.23 0.11", "Sn -1.85 -4.23 0.11", "Sn 3.71 -1.06 0.02", "Sn -3.71 -1.06 0.02"]}, {"charge": 0, "method": "HSE06", "net_spin_μB": 0, "structure": "One Pb lies 0.69 Å along the normal and 0.20 Å sideways from a site of Sn, with 5 S at 2.75, 2.78 (×2) and 3.00 (×2) Å. A site of S is empty, and around it Sn–Sn is 4.19 Å, against 3.66 Å in the perfect sheet. The two sites are 2.57 Å apart. The sheet bends by 0.3 Å across the cell.", "Bader_charges_e": ["Pb +1.01"], "one_electron_levels_in_the_gap_eV": {"HSE06": ["0.14: filled, 93% on S, 6% on Sn", "0.54: filled, 79% on S, 15% on Pb, 5% on Sn"], "r²SCAN+rVV10 with spin–orbit coupling": ["0.17 (×2): filled", "0.52 (×2): filled"]}, "nearest_atoms": ["Pb 0.00 -0.96 0.76", "S 0.00 -3.08 -0.99", "S 1.90 -0.14 -1.41", "S -1.89 -0.14 -1.42", "S -2.19 -2.31 1.79", "S 2.19 -2.31 1.80", "Sn 2.10 2.06 -0.45", "Sn -2.10 2.06 -0.45", "S -1.81 3.97 1.18", "S 1.81 3.97 1.19", "Sn -1.83 -4.28 0.27", "Sn 1.83 -4.28 0.27", "S 3.65 1.07 1.36", "S -3.65 1.07 1.35", "S 0.00 2.96 -1.63", "Sn 3.68 -1.17 0.09", "Sn -3.68 -1.17 0.08"]}, {"charge": -1, "method": "HSE06", "net_spin_μB": 1, "structure": "One Pb lies 0.51 Å along the normal and 0.22 Å sideways from a site of Sn, with 5 S at 2.76, 2.80, 2.84, 2.92 and 2.98 Å. A site of S is empty, and around it Sn–Sn is 4.01 Å, against 3.66 Å in the perfect sheet. The two sites are 2.56 Å apart. The sheet bends by 0.3 Å across the cell.", "largest_moments_μB": ["Sn 0.30", "S 0.17", "S 0.14", "S 0.13", "S 0.09"], "Bader_charges_e": ["Pb +1.00"], "one_electron_levels_in_the_gap_eV": {"HSE06": ["0.23: up, filled, 92% on S, 6% on Sn", "0.64: up, filled, 80% on S, 14% on Pb, 6% on Sn", "1.62: up, filled, 63% on S, 34% on Sn", "0.16: down, filled, 92% on S, 8% on Sn", "0.25: down, filled, 92% on S, 6% on Sn", "0.69: down, filled, 80% on S, 15% on Pb, 6% on Sn"], "r²SCAN+rVV10 with spin–orbit coupling": ["0.09: filled", "0.13: filled", "0.27 (×2): filled", "0.63: filled", "0.67: filled", "1.51: filled"]}, "charge_correction_eV": 0.58, "nearest_atoms": ["Pb -0.03 -0.95 0.54", "S 0.01 -3.15 -1.12", "S 1.94 -0.10 -1.53", "S -2.00 -0.21 -1.48", "Sn -1.90 1.93 -0.15", "S -2.14 -2.34 1.74", "S 2.19 -2.30 1.68", "Sn 2.09 2.10 -0.52", "S 1.88 3.98 1.21", "Sn 1.85 -4.27 0.18", "S 3.65 1.06 1.29", "Sn -1.82 -4.29 0.21", "Sn 3.68 -1.16 0.00", "S -1.76 4.16 1.38", "Sn -3.67 -1.19 0.08", "S -3.72 0.94 1.51", "S 0.08 3.06 -1.66"]}, {"charge": -2, "method": "HSE06", "net_spin_μB": 0, "structure": "One Pb lies 0.32 Å along the normal and 0.21 Å sideways from a site of Sn, with 5 S at 2.78, 2.82 (×2), 2.91 and 2.97 Å and 1 Sn at 3.28 Å. A site of S is empty, and around it Sn–Sn is 3.89 Å, against 3.66 Å in the perfect sheet. The two sites are 2.56 Å apart. The sheet bends by 0.2 Å across the cell.", "Bader_charges_e": ["Pb +1.00"], "one_electron_levels_in_the_gap_eV": {"HSE06": ["0.15: filled, 92% on S, 8% on Sn", "0.25: filled, 92% on S, 7% on Sn", "0.41: filled, 91% on S, 6% on Sn", "0.88: filled, 79% on S, 14% on Pb, 7% on Sn", "1.46: filled, 65% on S, 31% on Sn"], "r²SCAN+rVV10 with spin–orbit coupling": ["0.15 (×2): filled", "0.27 (×2): filled", "0.43 (×2): filled", "0.84 (×2): filled", "1.40 (×2): filled"]}, "charge_correction_eV": 2.37, "nearest_atoms": ["Pb -0.05 -0.96 0.34", "Sn -1.72 1.85 0.19", "S 0.02 -3.24 -1.24", "S -2.06 -0.22 -1.48", "S 1.98 -0.05 -1.63", "S -2.09 -2.36 1.71", "S 2.21 -2.29 1.60", "Sn 2.07 2.15 -0.59", "S 1.92 4.00 1.21", "S 3.63 1.07 1.22", "Sn 1.86 -4.26 0.11", "Sn 3.67 -1.14 -0.08", "Sn -3.66 -1.18 0.09", "Sn -1.81 -4.28 0.16", "S -1.71 4.38 1.54", "S 0.13 3.17 -1.69", "S -3.80 0.85 1.64"]}], "lowest_neutral_shapes_of_the_search": [{"method": "r²SCAN+rVV10, roughly, in the small cell", "above_the_lowest_eV": 0.0, "net_spin_μB": 0, "structure": "One Pb lies 0.73 Å along the normal and 0.22 Å sideways from a site of Sn, with 5 S at 2.77 (×2), 2.82 and 2.98 (×2) Å. A site of S is empty, and around it Sn–Sn is 4.11 Å, against 3.66 Å in the perfect sheet. The two sites are 2.57 Å apart. The sheet bends by 0.2 Å across the cell."}, {"method": "r²SCAN+rVV10, roughly, in the small cell", "above_the_lowest_eV": 1.38, "net_spin_μB": 0, "structure": "One Pb lies 0.40 Å along the normal and 0.18 Å sideways from a site of Sn, with 5 S at 2.51, 2.54, 2.64 (×2) and 2.71 Å. A site of S is empty, and around it Sn–Sn is 3.79 Å, against 3.66 Å in the perfect sheet. The two sites are 2.57 Å apart. The sheet bends by 0.2 Å across the cell."}], "run_times": ["r²SCAN+rVV10 single point in our DFT code (36 atoms): 12 s on 4 vCPUs (AMD EPYC).", "r²SCAN+rVV10 rough relaxations of the search, up to eight in turn, in our DFT code, 13 runs (35 atoms): 35 to 504 s each on 4 vCPUs (AMD EPYC 9755).", "relaxations with a learned potential, and not DFT (35 atoms): 9 s on one shared H100.", "r²SCAN+rVV10 single point in our DFT code, 7 runs (107 to 108 atoms): 27 to 136 s each on 16 vCPUs (AMD EPYC, AMD EPYC 9755).", "r²SCAN+rVV10 relaxation in our DFT code, 6 runs (107 atoms): 100 to 256 s each on 16 vCPUs (AMD EPYC 9755, Intel Xeon 6975P-C, Intel Xeon Platinum 8488C).", "HSE06 single point in our DFT code (108 atoms): 14 s on one H100.", "HSE06 relaxation in our DFT code, 13 runs (107 atoms): 13 to 29 s each on one H100.", "HSE06 search for a lower electronic state in our DFT code, 5 runs (107 atoms): 25 to 37 s each on one H100.", "r²SCAN+rVV10 search for a lower electronic state in our DFT code, 5 runs (107 atoms): 157 to 259 s each on 16 vCPUs (AMD EPYC 9755).", "screened hybrid single point in our DFT code (108 atoms): 26 s on one H200.", "screened hybrid single point with a search for a lower electronic state in our DFT code, 5 runs (107 atoms): 33 to 74 s each on one H100.", "rev-vdW-DF2 single point in our DFT code (108 atoms): 23 s on 16 vCPUs (AMD EPYC).", "rev-vdW-DF2 relaxation with a search for a lower electronic state in our DFT code, 5 runs (107 atoms): 82 to 338 s each on 16 vCPUs (AMD EPYC 9755, Intel Xeon 6975P-C).", "r²SCAN+rVV10 spin–orbit single point in our DFT code (108 atoms): 13 s on one H200.", "r²SCAN+rVV10 spin–orbit single point with a search for a lower electronic state in our DFT code, 5 runs (107 atoms): 12 to 25 s each on one H100."]}